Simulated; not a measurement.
{"formula": "Sc4IrCu3", "space_group": "P4/mmm", "property": "Bader charges", "method": {"name": "r²SCAN, with Bader's analysis of the density", "program": "our DFT code", "known_error": "In our tests on over 100 crystals, our DFT code's and VASP's mean charges of an element differed by 0.01 e in the median, and by about 0.3 e at most, in perchlorates, where our DFT code's match a calculation with all the electrons."}, "notes": ["Sites are numbered by element in the order of the structure's list, and are given only where an element's atoms differ by 0.05 e or more.", "A Bader charge is not an oxidation state: in a salt it's usually smaller, and in an alloy it also counts how the atoms share the space.", "Our own script averages the atoms' charges, and gives any maximum of the density on a bond between two like atoms of a non-metal or metalloid to those atoms.", "Electrons between the atoms, as in an electride, count as an atom's unless the density has a maximum there.", "The values leave out spin–orbit coupling."], "structure": {"cell": {"a": 4.557, "c": 6.493}, "sites": [["Sc", "4i", 0, 0.5, 0.2468], ["Ir", "1a", 0, 0, 0], ["Cu", "1b", 0, 0, 0.5], ["Cu", "1c", 0.5, 0.5, 0], ["Cu", "1d", 0.5, 0.5, 0.5]], "relaxed_in": "r²SCAN", "starting_structure": "a calculated one from the Alexandria database"}, "values": {"mean_charges_e": {"Sc": 1.53, "Ir": -2.32, "Cu": -1.27}, "charges_of_unlike_sites_e": {"Cu1": -1.23, "Cu2": -1.08, "Cu3": -1.51}, "mean_basin_volumes_Å3": {"Sc": 11.0, "Ir": 28.3, "Cu": 20.9}}, "ground_state": {"method": "r²SCAN", "program": "our DFT code", "energy_above_hull_meV_per_atom": 10, "magnetic_order": "none"}, "notes_on_the_results": {"notes": ["The remaining notes are on the crystal's structure and ground state.", "The crystal lies 10 meV per atom above another structure of this formula, one built by analogy with a form of Sc₄Cu₃Ga, in space group R-3m."]}, "run_times": {"this_property": ["Our DFT code, r²SCAN single point with Bader charges (8 atoms, 640 k-points): 17 s on 4 vCPUs (AMD EPYC)."]}}